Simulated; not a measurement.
{"formula": "BeO", "space_group": "P6_3mc", "property": "point defect", "of": {"defect": "Mg on Be's site"}, "method": {"name": "DD-RSH-CAM supercell at one k-point, with the atoms relaxed from where r²SCAN left them after a search in PBEsol, and corrected for its size, with r²SCAN's changes of energy in a larger supercell of 224 atoms", "program": "VASP 6.6.1, with our DFT code for the band gap and the permittivities, and pydefect 0.10.1 for the correction", "known_error": "This sort of defect wasn't checked systematically, but donors' levels deeper than 0.1 eV were 0.4 eV from measured ones on average, and anion vacancies' 0.2 eV; those tests had no larger supercell and no relaxation in the hybrid."}, "notes": ["Charges from +2 to −2 were calculated, in a supercell of 104 atoms whose images lie 9.7 Å apart. There, at one mean-value k-point, away from Γ, VASP relaxed 18 defect structures with PBEsol, and then, with r²SCAN, the best at each charge that the defect held. A relaxation stops, often at its first step in the second functional, once it is predicted to gain under 4 meV more in the first or 8 meV in the second, and that gain is counted. One that runs out of steps may have up to 50 meV left. The size correction (after Kumagai and Oba) uses a static permittivity of 6.7 to 7.5 by axis.", "VASP then relaxed the perfect cell and five of the defect's structures in DD-RSH-CAM, on the same lattice. The perfect cell's atoms hardly moved. The valence-band top is the perfect cell's highest level, moved by r²SCAN's step from its k-point to the true top, and the gap of 11.7 eV is DD-RSH-CAM's by our DFT code. DD-RSH-CAM's share of exact exchange falls from 100% at short range to 34% at long range, which is the inverse of the crystal's electronic permittivity, and is half way between at 0.3 Å.", "In our tests on nine oxides of Zn, Cd or main-group metals, DD-RSH-CAM's gap was always wider than the measured one, by 0.7 eV on average. So this gap may be too wide, and levels may lie nearer one edge or both than is given.", "The remaining notes are on the crystal's structure and ground state.", "The gap in r²SCAN is typically 20 to 30% too narrow, by our tests."], "caution": "Some of these results are doubtful; see the notes after them.", "values": {"host_band_gap_eV": 11.71, "stable_charges": null, "transition_levels": [{"charges": "+2/+1", "above_valence_band_eV": null, "below_conduction_band_eV": null}, {"charges": "+1/0", "above_valence_band_eV": null, "below_conduction_band_eV": null}, {"charges": "0/-2", "above_valence_band_eV": 10.77, "below_conduction_band_eV": 0.94}]}, "structure": {"cell": {"a": 2.691, "c": 4.37}, "sites": [["Be", "2b", "1/3", "2/3", 0], ["O", "2b", "1/3", "2/3", 0.3777]], "relaxed_in": "r²SCAN", "starting_structure": "a measured one from the Crystallography Open Database"}, "ground_state": {"method": "r²SCAN", "program": "our DFT code", "energy_above_hull_meV_per_atom": 0, "magnetic_order": "none"}, "notes_on_the_results": {"notes": ["The study in r²SCAN has these doubts. A hole traps itself beside it by 0.59 eV, and in the perfect crystal by 0.62 eV, so the defect hardly binds it, and the energy and levels at a charge of +1 aren't counted. The hybrid started only from its structures, so a level beside a charge of +1 isn't settled here either.", "With r²SCAN, VASP also relaxed the states that are stable or nearly so in a larger supercell, of 224 atoms whose images lie 12.5 Å apart, and corrected them likewise. That changed their energies by +0.01 eV at +1, −0.04 eV at 0, −0.10 eV at −1 and −0.28 eV at −2. DD-RSH-CAM wasn't run in that cell, and its energies at those charges are given the same changes.", "As the Fermi level rises through the gap, the defect's charge seems to go from +2 to +1, then 0, then −2. (+2/+1) isn't settled, and came out 0.33 eV above the valence-band top and 11.38 eV below the conduction-band bottom. (+1/0) isn't settled, and came out 1.16 eV above the valence-band top and 10.55 eV below the conduction-band bottom. (0/−2) lies 10.77 eV above the valence-band top and 0.94 eV below the conduction-band bottom. It takes more than one electron at once (negative U), and there the charge −1 lies 0.11 eV higher.", "Counting from the valence-band top, the study from r²SCAN's energies, in HSE06's gap of 9.6 eV, has (+1/0) at 0.59 eV; (0/−2) at 9.38 eV. That puts (+1/0) 8.98 eV and (0/−2) 0.19 eV below HSE06's conduction-band bottom. That study's energy at a charge of +1 isn't plain r²SCAN's, whose self-interaction tends to spread a carrier. The trapped hole's energy is taken from its orbital, as calculated in the same structure without that carrier. Not all of that study's levels are settled.", "At a charge of 0, it has 4 O at 1.84 to 1.87 Å, where Be had 4 O at 1.64 Å. At a charge of +1, with one unpaired electron and 72% of the atoms' spin on one O, it has 4 O at 1.86 to 1.88 Å, where Be had 4 O at 1.64 Å. At a charge of −2, it has 4 O at 1.90 to 1.94 Å and 2 Be at 2.23 Å, where Be had 4 O at 1.64 Å. At a charge of +2, it has 5 O at 1.81 to 2.03 Å, where Be had 4 O at 1.64 Å, and lies 0.6 Å off the site, and one O atom has moved 0.8 Å off its site.", "The defect's own relaxation in DD-RSH-CAM gained 0.14 eV at +2, 0.20 eV at +1, 0.01 eV at 0, 0.02 eV at −1 and 0.03 eV at −2. With self-interaction taken out, the study in r²SCAN traps a hole 0.59 eV from the valence-band top, at a charge of +1. Methods can differ by half an eV or more on such a carrier, even on one structure.", "The following capture's numbers are only for information, and aren't settled, since its level isn't. At a charge of +1 the defect can capture an electron from the conduction-band bottom, which frees 10.55 eV. The atoms then move, by 1.7 amu^½ Å in mass-weighted distance, and give 2.37 eV to phonons, so the emission peaks at 8.18 eV. Of that relaxation, 0.41 eV is the correction for the cell's size, mostly for the ions' polarisation beyond it. The motion and its forces are only those within the cell. By the forces that set off that motion, the phonons' mean energy is 89 meV, and so the Huang–Rhys factor is 27. That makes the band 1.08 eV wide at half its height in the cold, and 1.11 eV at 300 K. The two states' parabolas cross 7.1 eV up, which is the classical barrier to capture without light. Any error in DD-RSH-CAM's gap passes into these energies.", "An electron that might trap itself beside it wasn't sought. This Mg has its usual valence at a charge of 0, so at −2 the last electrons may be trapped on the host's atoms beside it. This Mg has no valence electron left to give once the defect's charge is 0, so at +2 the further holes are on the host's atoms, some of which may have formed a new bond. Only the nearest neighbours are listed, so longer bonds may be left out."]}, "run_times": {"this_property": ["Our DFT code, r²SCAN DFPT permittivity and Born charges with their ground state (4 atoms, 486 k-points, 486-point k-mesh for the density and further k-points of its own for the field's response): 7 s on 4 vCPUs (Intel Xeon Platinum 8259CL).", "Our DFT code, RPA@r²SCAN dielectric matrix at one q-point with its ground state (4 atoms, 18 k-points, 246 empty bands, 150 eV screening cutoff): 2 s on 4 vCPUs (Intel Xeon).", "Our DFT code, DD-RSH-CAM single point (4 atoms, 245 k-points): 3 s on 16 vCPUs (Intel Xeon).", "Our DFT code, r²SCAN single point (4 atoms, 486 k-points): 7 s on 4 vCPUs (Intel Xeon Platinum 8259CL).", "Our DFT code, HSE06 single point (4 atoms, 245 k-points): 2 s on 16 vCPUs (AMD EPYC).", "Our DFT code, r²SCAN single point with band energies (4 atoms, 847 k-points, bands at 4 k-points): 4 s on 4 vCPUs (AMD EPYC).", "Our DFT code, r²SCAN DFPT Γ-point phonons, permittivity and Born charges with their ground state (4 atoms, 486 k-points, 486-point k-mesh for the density and further k-points of its own for the field's response): 9 s on 4 vCPUs (AMD EPYC).", "pydefect, finite-size charge corrections, 33 runs: 2 to 4 s each on 4 vCPUs (AMD EPYC), summing to 81 s.", "Its runs, timed or not, include those on the perfect crystal, and the semilocal search for the defect's structures."]}}